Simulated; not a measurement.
{"formula": "Ti(PO4)F", "space_group": "C2/c", "property": "Seebeck coefficient against doping and temperature", "of": {"carriers": "electrons"}, "method": {"name": "Boltzmann equation at a constant relaxation time, on HSE06's bands with spin–orbit coupling, as our own script fitted them to its levels and r²SCAN's", "program": "The DFT code and BoltzTraP2 26.3.1", "known_error": "In our only tests with gaps over 1 eV in r²SCAN, on three oxides and TiCoSb, whose gaps reach 2.2 eV, it fell short of all 14 measured coefficients, typically by a third."}, "notes": ["BoltzTraP2 interpolated the bands from 318 k-points that symmetry leaves distinct, and misses further points near the edges by about 2 meV.", "Each mass is that of one parabolic band with as many electrons and the same conductivity or Seebeck coefficient.", "The values without an axis are for grains of all orientations side by side. In so low a symmetry the axes are the conductivity's principal ones, which are found anew at each doping and temperature.", "While one sign of carrier conducts, the coefficient depends on how the relaxation time changes with energy, and not on its length. The second set of values has scattering in proportion to the density of states, which in doped crystals missed measurements by more, nearly always falling short, and sometimes had the wrong sign.", "Doping only moves the Fermi level in the static crystal's bands, which is crude at 10²¹ per cm³. Phonon drag and polarons are left out, and whether the crystal can be so doped or so heated isn't calculated.", "The remaining notes are on the crystal's structure and ground state.", "In a wide-gap oxide of Ti, V, Nb, Ta, Mo or W, the gap in r²SCAN is typically 0 to 15% below the measured edge of absorption, by our tests."], "caution": "Some of these results are doubtful; see the notes after them.", "values": {"net_doping_per_cm3": [1e+18, 1e+19, 1e+20, 1e+21], "seebeck_coefficient_microvolt_per_K": {"300 K": [-675, -477, -283, -117], "600 K": [-765, -567, -370, -180], "900 K": [-815, -617, -419, -224]}, "seebeck_coefficient_with_scattering_by_density_of_states_microvolt_per_K": {"300 K": [-601, -403, -213, -72], "600 K": [-706, -507, -311, -129], "900 K": [-762, -564, -366, -174]}, "seebeck_coefficient_by_axis_microvolt_per_K": {"best conducting": {"300 K": [-675, -478, -284, -126], "600 K": [-778, -580, -382, -193], "900 K": [-823, -625, -427, -231]}, "second": {"300 K": [-686, -488, -294, -112], "600 K": [-752, -554, -356, -161], "900 K": [-796, -597, -399, -203]}, "third": {"300 K": [-613, -415, -218, -45], "600 K": [-748, -550, -356, -204], "900 K": [-873, -675, -479, -302]}}, "conductivity_over_relaxation_time_1e18_per_ohm_m_s": {"300 K": [0.011, 0.11, 1.1, 9.0], "600 K": [0.008, 0.08, 0.79, 7.1], "900 K": [0.0057, 0.057, 0.56, 5.1]}, "conductivity_over_relaxation_time_by_axis_1e18_per_ohm_m_s": {"best conducting": {"300 K": [0.016, 0.16, 1.6, 14], "600 K": [0.012, 0.12, 1.2, 12], "900 K": [0.0092, 0.092, 0.92, 8.6]}, "second": {"300 K": [0.014, 0.14, 1.4, 12], "600 K": [0.01, 0.1, 1.0, 8.9], "900 K": [0.0068, 0.068, 0.67, 5.9]}, "third": {"300 K": [0.0026, 0.026, 0.24, 1.1], "600 K": [0.0013, 0.013, 0.12, 0.93], "900 K": [0.00098, 0.0098, 0.097, 0.91]}}, "fermi_level_above_the_conduction_band_bottom_eV": {"300 K": [-0.14, -0.08, -0.02, 0.07], "600 K": [-0.34, -0.22, -0.1, 0.03], "900 K": [-0.58, -0.4, -0.22, -0.03]}, "conductivity_mass_in_electron_masses": {"300 K": [2.6, 2.6, 2.6, 3.1], "600 K": [3.5, 3.5, 3.6, 4.0], "900 K": [5.0, 5.0, 5.0, 5.5]}, "seebeck_mass_in_electron_masses": {"300 K": [4.1, 4.1, 4.1, 4.4], "600 K": [4.1, 4.1, 4.1, 4.0], "900 K": [4.0, 4.0, 4.0, 3.9]}, "highest_power_factor_over_relaxation_time_1e10_W_per_m_K2_s": {"300 K": 13, "600 K": 23, "900 K": 26}, "doping_at_that_power_factor_per_cm3": {"300 K": 6e+20, "600 K": 1e+21, "900 K": 1e+21}, "seebeck_coefficient_at_that_power_factor_microvolt_per_K": {"300 K": -149, "600 K": -180, "900 K": -224}, "gap_of_these_bands_eV": 4.3}, "structure": {"cell": {"a": 7.334, "b": 7.122, "c": 7.317, "beta": 118.73}, "sites": [["Ti", "4c", 0.25, 0.25, 0], ["P", "4e", 0, 0.1286, 0.25], ["O", "8f", 0.1034, 0.2539, 0.1567], ["O", "8f", 0.1644, 0.0027, 0.4199], ["F", "4e", 0, 0.6684, 0.25]], "relaxed_in": "r²SCAN", "starting_structure": "a calculated one from the Materials Project"}, "ground_state": {"method": "r²SCAN", "program": "dft", "energy_above_hull_meV_per_atom": 0, "magnetic_order": "none"}, "notes_on_the_results": {"notes": ["The bands are r²SCAN's, corrected by a fit to HSE06's own levels at 47 k-points. Near the edges the fit misses a point that is left out of it by about 5 meV, on average.", "The bands have a gap of 4.30 eV, against a gap of 3.02 eV in r²SCAN with spin–orbit coupling.", "Within 0.3 eV of their bottom, the conduction bands have minima at the zone-boundary point k = (0.5, 0.5, −0.5) (one valley), at the zone-boundary point k = (0.5, 0.5, −0.5) (one valley), at Γ (one valley, 0.24 eV higher), at Γ (one valley, 0.26 eV higher) and further off at other points. Here k is in the reciprocal axes of the conventional cell. Valleys with a barrier of under 15 meV between them count as one.", "The highest power factor is sought among the dopings of 10¹⁷ to 10²¹ per cm³ that give the coefficient the carriers' own sign, and leave the Fermi level within 0.5 eV of the gap. At 600 and 900 K it is still rising at one of those limits.", "The remaining notes are on the crystal's structure and ground state.", "The crystal's relaxation began in space group P-1 with 14 atoms in the primitive cell, and ended within 0.03 Å of the higher symmetry of space group C2/c."]}, "run_times": {"this_property": ["r²SCAN+SOC single point with band energies, 5 runs (14 atoms, 72 k-points): from 12 s (bands at 7 k-points) to 62 s (bands at 114 k-points) on 16 vCPUs (Intel Xeon), summing to 2.7 min.", "Gaussian-process model of a hybrid's correction to the bands, 3 runs: 2 to 3 s each on 4 vCPUs (AMD EPYC), summing to 7 s.", "HSE06+SOC single point with band energies, 2 runs (14 atoms, 30 k-points, light settings): 87 s (bands at 18 k-points) and 2.1 min (bands at 13 k-points) on 16 vCPUs (Intel Xeon).", "BoltzTraP2, band interpolation and Boltzmann transport (14 atoms, 12 bands, 318 irreducible k-points): 6 s on 4 vCPUs (AMD EPYC).", "BoltzTraP2, band interpolation and search for valleys (14 atoms, 12 bands, 318 irreducible k-points): 3 s on 4 vCPUs (AMD EPYC).", "Together these used 1.7 vCPU-hours."]}}